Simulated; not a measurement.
{"subject": "anatase TiO₂ with F on 3.12% of the O sites (1.8×10²¹ cm⁻³)", "series": ["Dopants on 3.12% of the O sites of anatase TiO₂ (1.8×10²¹ cm⁻³)", "F on O in anatase TiO₂"], "host": {"name": "anatase TiO₂", "space_group": "I4_1/amd", "conventional_vectors_ang": {"a": [3.778, 0.0, 0.0], "b": [0.0, 3.778, 0.0], "c": [0.0, 0.0, 9.58]}, "about": "Its lattice was relaxed beforehand in our DFT code, with r²SCAN.", "conduction_edge_at": "Γ", "valence_edge_at": "0.86 of the way from Γ to X"}, "cell": {"about": "One neutral dopant in a periodic cell with the undoped lattice, so the dopants form an ordered array, all of them substitutional, with no pairs, clusters or compensating defects. It doesn't show whether so much can be dissolved, or how much of it would be active in a real sample. In particular, one neutral dopant can't form a negative DX centre by taking another's electron.", "formula": "Ti16O31F", "nearest_dopants_apart_ang": 7.6, "vectors_ang": [[-7.555, 0.0, 0.0], [0.0, -7.555, 0.0], [-3.778, -3.778, 9.58]]}, "structure": {"method": "r²SCAN in VASP 6.6.1 (our patched build), on a k-mesh of 4×4×4, shifted off Γ, with our own optimiser. PBEsol first relaxed 6 starts with no symmetry in a cell of 96 atoms: the dopant on its site, with its neighbours moved out or in, with a bond broken in either of two ways, and shaken. r²SCAN then relaxed the lowest few there, each with the symmetry that it nearly had, and the best once more with no symmetry and a bond stretched. The lowest, and up to three others that might be lower at this concentration, were then relaxed in this cell. A form with less symmetry is taken only if it's lower by about 0.03 eV. In r²SCAN, a dopant whose valence differs from the replaced atom's began with a moment, and unless one is given lost it, or was lower without it. A hybrid's own relaxation, which wasn't run, might trap a carrier that this leaves free.", "site": "O site, beside 3 Ti", "point_group": "mm2", "keeps_the_site's_symmetry": true, "dopant's_move_ang": 0.1, "bonds_ang": ["Ti 2.013", "Ti 2.013", "Ti 2.214"], "the_replaced_atom's_bonds_ang": ["Ti 1.932", "Ti 1.932", "Ti 1.988"], "atoms_near_the_dopant_ang": ["F 0.000 0.000 0.000", "Ti 0.000 1.982 0.349", "Ti 0.000 -1.982 0.349", "Ti 0.000 0.000 -2.214", "O 0.000 1.853 -1.625", "O 0.000 -1.853 -1.625", "O 1.880 1.868 0.711", "O 1.880 -1.868 0.711", "O -1.881 1.868 0.711", "O -1.881 -1.868 0.711", "O 0.000 -1.897 2.304", "O 0.000 1.897 2.304", "O 1.894 0.000 -2.499", "O -1.894 0.000 -2.499", "O 1.883 0.000 3.114", "O -1.883 0.000 3.114"]}, "lattice_strain": {"method": "r²SCAN in VASP 6.6.1 (our patched build): the doped cell's stress, less the undoped cell's and corrected for the plane waves' cutoff and the forces left on its atoms, over the host's stiffness. This is the strain that would free the cell, to first order, averaged over the dopant's orientations. It includes the free carriers' own effect. The bands below are at the undoped lattice, and the gap's further change is the undoped host's under this strain, in r²SCAN.", "known_error": "Against measured lattices, for 17 dopants in Si, Ge, diamond, GaAs, GaSb and two oxides, the median error in the strain over the dopants' density was 0.25 Å³, or 9%, with every sign right, which passed our check. In those oxides, Nb's in SrTiO₃ was 1% too large, and Sn's in In₂O₃ 37% too small. It has no layered host.", "mean_linear_strain_percent": 0.111, "by_axis_percent": {"across c": 0.441, "along c": -0.55}, "linear_strain_over_the_dopants'_density_ang3": 0.6, "gap's_further_change_eV": -0.044}, "bands": {"method": "Each method is a self-consistent run in VASP 6.6.1 (our patched build) on the structure above, with a Gaussian smearing of 0.08 eV and no spin–orbit coupling. Our own script unfolds its orbitals by projecting them on the host's Bloch states. A doped cell's band edge is where most of the weight of the host's edge state has gone, so the dopant's own states may lie in the gap beyond it. Where the dopant splits degenerate states, an edge or valley is the mean of those that fold onto one k-point of the cell. Changes are from the same cell with no dopant, and an edge's own shift is against the mean potential at the cores of the host's atoms beyond the dopant's neighbours. A share on an atom is that of the weight within all the atoms' spheres. Carriers count as free where over half of their orbital (or 35%, if that gives a whole number of them) lies on the host's few states nearest the edge, or nearly all on its nearest dozen, and the edge itself holds some. Two filled orbitals that share one such state evenly count as one. The plane waves reach 430 eV, with the PAW files F, O_GW and Ti_sv. The undoped host's Fermi surface for that many carriers comes from fine k-meshes of its primitive cell, in the same method, at 0 K, and gives the rigid bands' values. The unfolded band's shift and slope at 4 pairs of k-points then give the values with the dopant, and those with the same carriers in a uniform background in its place. Those points lie away from the array's Bragg planes, on HSE06's surface for the nearest of 0.5, 1, 2 or 3 carriers in the cell. An ordered array also slows an orbital just by mixing in the host's states that it folds nearby, as a random alloy wouldn't. So the slope is divided by that which the same mixture of up to 14 of the nearest would have in the rigid bands. The Fermi level and the edges keep the array's repulsion between those states, except among nearly level ones, whose mean is taken. The optical mass is ne²/ε₀ωp², with ωp unscreened, so a measured plasma edge lies lower by about √ε∞. It has no enhancement by phonons. None of these functionals has the carriers' dynamical screening, which narrows a real doped crystal's gap, and only the hybrid has part of their exchange. The array folds host states near the conduction edge onto each other, and the dopant's self-consistent potential mixes them. The scattering potential is the root-mean-square matrix element between those that first become nearly level, about 0.12 eV from the edge and 0.66 Å⁻¹ apart, times the cell's volume. Where a second band is nearly level at the same wavevector, the mean includes the element with it too, which may be zero by symmetry. In the Born approximation the rate of scattering between them goes as its square. It isn't a mobility, and says nothing of scattering between other states. It's left out where the dopant mixes them strongly with further levels.", "known_error": "The masses missed our check against measured plasma energies: for 10 pairs of host and dopant, HSE06's median error was 32%, and the meta-GGAs' 19 to 34%. In HSE06, Mo in In₂O₃ got no mass, and counts as a miss. P in Ge was within 1%, Sn in In₂O₃ about 10% too light, C in GaAs 45% too heavy, and Nb in SrTiO₃ 65% too light. Two labs' masses for Al in ZnO themselves differ by a factor of 1.8. The rise of the absorption edge, or of the Fermi level over the valence edge, missed our check: for 10 donors in oxides and GaN, HSE06's was always above the measured one, by a median of 0.24 eV, or 82%, and the meta-GGAs' by 0.23 to 0.29 eV. It had the right order in 39 of the 41 pairs of one lab's samples that differ by over 0.05 eV. The gap's narrowing by carriers missed our check: for Si in β-Ga₂O₃ and Zn in GaAs, HSE06 gave only about 12% of that inferred from measurements, and the meta-GGAs about 5%. In our tests on F in ZnO and Al in Si, a cutoff of 620 eV with finer grids moved the meta-GGAs' change of gap, Fermi level and mass by at most 1%. For Al in 54 atoms of Si, a finer k-mesh moved HSE06's by 3%, 1% and under 1%. The array's shape matters. For 147 dopants in two shapes of cell, scaled to one concentration, r²SCAN's change of gap differed by a median of 0.012 eV (28% of it), and for one in ten by over 0.04 eV, or more than its own size. Between two shapes of cell, for 120 donors and acceptors in r²SCAN, the dopant's effect on the Fermi level differed by a median of 0.006 eV (2% of its depth), and for one in ten by over 0.04 eV (9%). Its effect on the mass differed by under 4% of the mass for nine in ten.", "HSE06, a screened hybrid": {"k_mesh": "3×3×3, through Γ", "spin": "It was run without spin.", "outcome": "Each dopant gives 1 free electron to the host's conduction band, or 1.8×10²¹ cm⁻³.", "undoped_gap_eV": 3.605, "gap_change_eV": -0.005, "conduction_edge": {"shift_eV": -0.108, "weight_kept_percent": 98, "on_the_dopant_percent": 0.0}, "valence_edge": {"shift_eV": -0.103, "weight_kept_percent": 95, "on_the_dopant_percent": 0.1, "split_between": [{"shift_eV": -0.146, "weight_percent": 20}, {"shift_eV": -0.071, "weight_percent": 69}]}, "free_electrons": {"with_the_dopant": {"fermi_level_above_the_conduction_edge_eV": 0.531, "fermi_level_above_the_valence_edge_eV": 4.13, "optical_mass_in_electron_masses": 0.986, "unscreened_plasma_energy_eV": 1.6}, "undoped_in_a_uniform_background": {"gap_change_eV": -0.06, "fermi_level_above_the_conduction_edge_eV": 0.54, "optical_mass_in_electron_masses": 0.95, "unscreened_plasma_energy_eV": 1.63}, "undoped_with_rigid_bands": {"fermi_level_above_the_conduction_edge_eV": 0.495, "optical_mass_in_electron_masses": 1.01, "optical_mass_by_axis": {"across c": 0.697, "along c": 10.6}, "unscreened_plasma_energy_eV": 1.58, "states_at_the_fermi_level_per_eV_cm3": 7.6e+21}}, "band_at_the_fermi_surface": {"slope_over_the_undoped_band's": 1.03, "at_each_pair_of_k_points": [1.15, 1.03, 1.01, 0.99], "with_only_the_seven_nearest_put_down_to_the_array": 1.02, "with_the_array's_own_slowing": 1.02, "weight_kept_percent": 97, "on_the_dopant_percent": 0.1, "on_the_replaced_atom_when_undoped_percent": 0.1}, "scattering_potential_for_electrons_eV_ang3": 3.0}, "r²SCAN, a meta-GGA": {"k_mesh": "6×6×6, shifted off Γ", "spin": "It was run without spin.", "outcome": "Each dopant gives 1 free electron to the host's conduction band, or 1.8×10²¹ cm⁻³.", "undoped_gap_eV": 2.548, "gap_change_eV": 0.137, "conduction_edge": {"shift_eV": 0.043, "weight_kept_percent": 98, "on_the_dopant_percent": 0.0}, "valence_edge": {"shift_eV": -0.095, "weight_kept_percent": 95, "on_the_dopant_percent": 0.1, "split_between": [{"shift_eV": -0.134, "weight_percent": 22}, {"shift_eV": -0.061, "weight_percent": 67}]}, "free_electrons": {"with_the_dopant": {"fermi_level_above_the_conduction_edge_eV": 0.438, "fermi_level_above_the_valence_edge_eV": 3.124, "optical_mass_in_electron_masses": 1.16, "unscreened_plasma_energy_eV": 1.47}, "undoped_in_a_uniform_background": {"gap_change_eV": 0.085, "fermi_level_above_the_conduction_edge_eV": 0.45, "optical_mass_in_electron_masses": 1.11, "unscreened_plasma_energy_eV": 1.51}, "undoped_with_rigid_bands": {"fermi_level_above_the_conduction_edge_eV": 0.449, "optical_mass_in_electron_masses": 1.11, "optical_mass_by_axis": {"across c": 0.758, "along c": 13.5}, "unscreened_plasma_energy_eV": 1.51, "states_at_the_fermi_level_per_eV_cm3": 8.6e+21}, "rigid_bands'_change_with_spin_orbit_coupling": {"fermi_level's_depth_eV": 0.0, "optical_mass_percent": 0}}, "band_at_the_fermi_surface": {"slope_over_the_undoped_band's": 0.95, "at_each_pair_of_k_points": [1.01, 0.95, 0.95, 0.93], "with_only_the_seven_nearest_put_down_to_the_array": 0.95, "with_the_array's_own_slowing": 0.94, "weight_kept_percent": 97, "on_the_dopant_percent": 0.1, "on_the_replaced_atom_when_undoped_percent": 0.1}}, "TASK, a meta-GGA made for band gaps": {"k_mesh": "6×6×6, shifted off Γ", "spin": "It was run without spin.", "outcome": "Each dopant gives 1 free electron to the host's conduction band, or 1.8×10²¹ cm⁻³.", "undoped_gap_eV": 2.994, "gap_change_eV": 0.165, "conduction_edge": {"shift_eV": 0.062, "weight_kept_percent": 99, "on_the_dopant_percent": 0.0}, "valence_edge": {"shift_eV": -0.102, "weight_kept_percent": 95, "on_the_dopant_percent": 0.1, "split_between": [{"shift_eV": -0.137, "weight_percent": 22}, {"shift_eV": -0.067, "weight_percent": 67}]}, "free_electrons": {"with_the_dopant": {"fermi_level_above_the_conduction_edge_eV": 0.422, "fermi_level_above_the_valence_edge_eV": 3.581, "optical_mass_in_electron_masses": 1.18, "unscreened_plasma_energy_eV": 1.46}, "undoped_in_a_uniform_background": {"gap_change_eV": 0.104, "fermi_level_above_the_conduction_edge_eV": 0.435, "optical_mass_in_electron_masses": 1.12, "unscreened_plasma_energy_eV": 1.5}, "undoped_with_rigid_bands": {"fermi_level_above_the_conduction_edge_eV": 0.431, "optical_mass_in_electron_masses": 1.13, "optical_mass_by_axis": {"across c": 0.773, "along c": 13.2}, "unscreened_plasma_energy_eV": 1.5, "states_at_the_fermi_level_per_eV_cm3": 8.7e+21}}, "band_at_the_fermi_surface": {"slope_over_the_undoped_band's": 0.96, "at_each_pair_of_k_points": [1.01, 0.95, 0.96, 0.94], "with_only_the_seven_nearest_put_down_to_the_array": 0.95, "with_the_array's_own_slowing": 0.95, "weight_kept_percent": 97, "on_the_dopant_percent": 0.1, "on_the_replaced_atom_when_undoped_percent": 0.1}}, "LAK, a meta-GGA made for gaps and bonding": {"k_mesh": "6×6×6, shifted off Γ", "spin": "It was run without spin.", "outcome": "Each dopant gives 1 free electron to the host's conduction band, or 1.8×10²¹ cm⁻³.", "undoped_gap_eV": 2.74, "gap_change_eV": 0.134, "conduction_edge": {"shift_eV": 0.039, "weight_kept_percent": 98, "on_the_dopant_percent": 0.0}, "valence_edge": {"shift_eV": -0.095, "weight_kept_percent": 95, "on_the_dopant_percent": 0.1, "split_between": [{"shift_eV": -0.133, "weight_percent": 23}, {"shift_eV": -0.061, "weight_percent": 67}]}, "free_electrons": {"with_the_dopant": {"fermi_level_above_the_conduction_edge_eV": 0.426, "fermi_level_above_the_valence_edge_eV": 3.301, "optical_mass_in_electron_masses": 1.19, "unscreened_plasma_energy_eV": 1.45}, "undoped_in_a_uniform_background": {"gap_change_eV": 0.086, "fermi_level_above_the_conduction_edge_eV": 0.438, "optical_mass_in_electron_masses": 1.14, "unscreened_plasma_energy_eV": 1.49}, "undoped_with_rigid_bands": {"fermi_level_above_the_conduction_edge_eV": 0.437, "optical_mass_in_electron_masses": 1.14, "optical_mass_by_axis": {"across c": 0.781, "along c": 13.4}, "unscreened_plasma_energy_eV": 1.49, "states_at_the_fermi_level_per_eV_cm3": 8.8e+21}}, "band_at_the_fermi_surface": {"slope_over_the_undoped_band's": 0.95, "at_each_pair_of_k_points": [1.01, 0.95, 0.95, 0.93], "with_only_the_seven_nearest_put_down_to_the_array": 0.95, "with_the_array's_own_slowing": 0.94, "weight_kept_percent": 97, "on_the_dopant_percent": 0.1, "on_the_replaced_atom_when_undoped_percent": 0.1}, "scattering_potential_for_electrons_eV_ang3": 2.0}, "agreement": "The methods agree on the number of free carriers. At the undoped lattice the gap changes by no more than 0.01 eV in HSE06, and widens in r²SCAN, TASK and LAK. Against the rigid bands', the optical mass changes by no more than 8% in HSE06, r²SCAN, TASK and LAK."}, "run_times": ["PBEsol relaxation of a doped cell in VASP, 6 runs (96 atoms): 927 to 2,745 s each on 8 vCPUs (AMD EPYC, Intel Xeon).", "r²SCAN relaxation of a doped cell in VASP, 3 runs (48 to 96 atoms): 1,810 to 9,359 s each on 32 vCPUs (AMD EPYC, Intel Xeon).", "r²SCAN bands of the doped cell in VASP (48 atoms): 1,272 s on 32 vCPUs (AMD EPYC).", "r²SCAN stress of the doped cell in VASP (48 atoms): 1,638 s on 32 vCPUs (AMD EPYC).", "r²SCAN stress of the undoped cell in VASP (48 atoms): 1,347 s on 16 vCPUs (AMD EPYC).", "r²SCAN bands of the undoped cell in VASP (48 atoms): 564 s on 32 vCPUs (AMD EPYC).", "r²SCAN bands of the undoped cell with carriers in a uniform background in VASP (48 atoms): 465 s on 32 vCPUs (AMD EPYC).", "TASK bands of the doped cell in VASP (48 atoms): 1,587 s on 32 vCPUs (AMD EPYC).", "TASK bands of the undoped cell in VASP (48 atoms): 972 s on 32 vCPUs (AMD EPYC).", "TASK bands of the undoped cell with carriers in a uniform background in VASP (48 atoms): 4,477 s on 32 vCPUs (AMD EPYC).", "LAK bands of the doped cell in VASP (48 atoms): 598 s on 32 vCPUs (AMD EPYC).", "LAK bands of the undoped cell in VASP (48 atoms): 686 s on 32 vCPUs (AMD EPYC).", "LAK bands of the undoped cell with carriers in a uniform background in VASP (48 atoms): 385 s on 32 vCPUs (Intel Xeon).", "HSE06 bands of the doped cell in VASP (48 atoms): 8,098 s on 32 vCPUs (AMD EPYC).", "HSE06 bands of the undoped cell in VASP (48 atoms): 7,617 s on 32 vCPUs (AMD EPYC).", "HSE06 bands of the undoped cell with carriers in a uniform background in VASP (48 atoms): 8,628 s on 32 vCPUs (AMD EPYC)."]}